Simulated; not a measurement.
{"reaction": "CFCl3 → CFCl2 + Cl", "what": "Loss of Cl from trichlorofluoromethane as a radical, in the gas", "about": "Each species is calculated as one uncharged molecule in vacuum, in its lowest form found, whatever its form in a real solid, liquid or vapour. Molecules are chosen to fill series, and some have never been made.", "series": ["Loss of Cl from MFCl3 as a radical, in the gas", "Loss of Cl from CCl3Z as a radical, in the gas", "Loss of Cl from CClₙF₄₋ₙ as a radical, in the gas"], "method": {"program": "The DFT code, in Gaussian basis sets, with all electrons and scalar relativity (X2C).", "structures": "Shapes, conformers and spins were searched with the learned potential OrbMol-v2. The lowest few of each spin were then relaxed in PBE0-D3(BJ), which also gave the harmonic vibrations. That used x2c-TZVPPall on C and H, and the energies' basis on other atoms.", "energies": "Single points on those structures, each with a search for lower electronic states, in x2c-TZVPPall (quadruple zeta from K on) with added diffuse functions, and with no counterpoise correction. Open shells are unrestricted, and so is a singlet where that lowers it. Each species has the spin that is lowest in ωB97M-V, which is the main method. ωB97M(2) is a double hybrid.", "CCSD(T)": "On restricted Hartree–Fock orbitals, in x2c-TZVPPall, plus MP2's change on going to x2c-QZVPPall with added diffuse functions. Hf to Hg instead have cc-pwCVTZ-PP and cc-pwCVQZ-PP, with core potentials. The valence is correlated, with any shells just under it, and the rest is frozen. It isn't extrapolated to a complete basis.", "thermal_terms": "An ideal gas at 1 bar, of rigid rotors with PBE0-D3(BJ)'s unscaled harmonic vibrations. The entropy of modes under about 100 cm⁻¹ is damped by Grimme's formula. Only one conformer counts, so entropies and free energies of floppy molecules are rough. All the methods share these terms, and the spin–orbit shift.", "charges_and_bond_orders": "Intrinsic charges and spin populations come from the DFT code's own form of intrinsic atomic orbitals, and bond orders are Wiberg–Mayer indices in similar orbitals.", "spin_orbit_coupling": "Only degenerate radicals' first-order lowering is counted, from their PBE0 orbitals, or for a free atom from the DFT code's built-in PBE atom."}, "check_against_measurements": "On 36 measured main-group bond enthalpies (nearly all to H, halogens or alkyls, and none of them to Ga or In), ωB97M-V is off by a mean of 10 kJ/mol (3.1%), and passes the marks that were set beforehand. Its changes between like molecules are 18% off, and 40 of the 40 clear ones have the right sign. The other methods' mean errors are PBE0-D3(BJ) 4.7% on 39, r²SCAN-D4 5.4% on 39, ωB97M(2) 3.3%, CCSD(T) 3.3% on 38. Cases that the two ωB97M functionals were probably fitted to don't count for those.", "check_of_the_search": "Of 139 random reactions that were searched again, with 2.5 times the effort and other random starts, 0 of 263 species and 2 of 32 saddles came out over 4 kJ/mol lower. The largest fall in a barrier was 41 kJ/mol (13%). The reaction enthalpies moved by a mean of 0.1 kJ/mol (0.04%). That leaves out 1 whose repeat hadn't ended.", "products_less_reactants": {"enthalpy_at_298_K_kJ_per_mol": {"ωB97M-V": 317.2, "PBE0-D3(BJ)": 302.5, "r²SCAN-D4": 296.8, "ωB97M(2)": 314.9, "CCSD(T)": 309.3}, "agreement": "The 5 values agree on its sign. They span 20 kJ/mol, or 6% of ωB97M-V's.", "its_parts_kJ_per_mol": {"ωB97M-V electronic energy": 324.1, "spin–orbit shift": -3.7, "PBE0-D3(BJ) zero-point energy": -6.6, "heating to 298 K": 3.4}, "PBE0-D3(BJ)_entropy_at_298_K_J_per_mol_K": 154, "ωB97M-V_Gibbs_energy_at_1_bar_kJ_per_mol": {"298 K": 271, "500 K": 240, "700 K": 209}, "D3(BJ)_dispersion's_part_of_PBE0's_value_kJ_per_mol": 6.0}, "the_broken_bond_in_PBE0-D3(BJ)": {"ligand": "Cl", "distances_Å": {"C–Cl": 1.76}, "bond_order": 1.0, "relaxed_force_constant_N_per_m": 282, "ligand's_intrinsic_charge_e": -0.01, "ligand's_Bader_charge_e": -0.13, "electronic_energy_to_part_the_unrelaxed_fragments_kJ_per_mol": 330, "their_relaxation_afterwards_kJ_per_mol": {"the rest": -20, "the ligand": 0}}, "ceilings_on_the_rate": {"method": "A rough ceiling, as no path was searched: the equilibrium constant, times the rate at which the two products would rejoin if every collision of hard spheres 5 Å across did so, and at most kT/h. A barrier to rejoining, a change of spin or the need to line up makes the real rate lower, perhaps by powers of ten. It's the forward rate alone, in the high-pressure limit, so a small molecule at a reactor's pressure can be far slower, and a surface far faster. The rates aren't checked against measurements, and an error of 10 kJ/mol changes one 8-fold at 300 °C. The methods share their entropies, whose error can be tenfold too, and isn't in the spread.", "200 °C": {"log10_of_the_rate_per_s": {"ωB97M-V": -17.1, "PBE0-D3(BJ)": -15.5, "r²SCAN-D4": -14.9, "ωB97M(2)": -16.9, "CCSD(T)": -16.2}, "spread_across_methods_in_powers_of_ten": 2.3, "in_ωB97M-V": {"set_by": "the products' parting", "ΔH_kJ_per_mol": 318, "log10_of_the_prefactor_of_exp(−ΔH/RT)_per_s": 17.9}}, "300 °C": {"log10_of_the_rate_per_s": {"ωB97M-V": -11.0, "PBE0-D3(BJ)": -9.7, "r²SCAN-D4": -9.2, "ωB97M(2)": -10.8, "CCSD(T)": -10.3}, "spread_across_methods_in_powers_of_ten": 1.9, "in_ωB97M-V": {"set_by": "the products' parting", "ΔH_kJ_per_mol": 318, "log10_of_the_prefactor_of_exp(−ΔH/RT)_per_s": 17.9}}, "400 °C": {"log10_of_the_rate_per_s": {"ωB97M-V": -6.8, "PBE0-D3(BJ)": -5.6, "r²SCAN-D4": -5.2, "ωB97M(2)": -6.6, "CCSD(T)": -6.2}, "spread_across_methods_in_powers_of_ten": 1.6, "in_ωB97M-V": {"set_by": "the products' parting", "ΔH_kJ_per_mol": 317, "log10_of_the_prefactor_of_exp(−ΔH/RT)_per_s": 17.9}}}, "species": [{"species": "CFCl3", "name": "trichlorofluoromethane", "formula": "CCl3F", "spin": "singlet", "starts_relaxed": {"by the learned potential": 16, "by DFT, until clearly higher": 3}, "in_PBE0-D3(BJ)": {"bonds_to_the_centre": [{"ligand": "F", "count": 1, "distances_Å": {"C–F": 1.334}, "bond_order": 0.91, "relaxed_force_constant_N_per_m": 527, "ligand's_intrinsic_charge_e": -0.26}, {"ligand": "Cl", "count": 3, "distances_Å": {"C–Cl": 1.76}, "bond_order": 1.0, "relaxed_force_constant_N_per_m": 282, "ligand's_intrinsic_charge_e": -0.01}], "angles_degrees": {"Cl–C–Cl": [110], "Cl–C–F": [108, 109]}, "centre's_charge_e": {"intrinsic": 0.3, "Bader": 1.03}, "dipole_moment_D": 0.39, "highest_filled_level_eV": -9.14, "orbital_gap_eV": 7.77, "zero_point_energy_kJ_per_mol": 29.8, "entropy_at_298_K_J_per_mol_K": 310, "strongest_harmonic_infrared_bands_[cm⁻¹,km/mol]": [[544, 2], [841, 499], [1110, 172]], "atoms_Å": "C 0.000 0.000 0.000; F 0.987 -0.710 -0.548; Cl 0.513 1.681 0.101; Cl -0.323 -0.640 1.607; Cl -1.427 -0.149 -1.019"}}, {"species": "CFCl2", "name": "dichlorofluorocarbon", "formula": "CCl2F", "spin": "doublet", "⟨S²⟩_in_ωB97M-V": 0.753, "starts_relaxed": {"by the learned potential": 16, "by DFT, until clearly higher": 3}, "in_PBE0-D3(BJ)": {"bonds_to_the_centre": [{"ligand": "F", "count": 1, "distances_Å": {"C–F": 1.321}, "bond_order": 0.99, "relaxed_force_constant_N_per_m": 607, "ligand's_intrinsic_charge_e": -0.24}, {"ligand": "Cl", "count": 2, "distances_Å": {"C–Cl": 1.707}, "bond_order": 1.13, "relaxed_force_constant_N_per_m": 337, "ligand's_intrinsic_charge_e": 0.04}], "angles_degrees": {"Cl–C–Cl": [118], "Cl–C–F": [114]}, "centre's_charge_e": {"intrinsic": 0.17, "Bader": 0.91}, "centre's_intrinsic_spin_population": 0.76, "dipole_moment_D": 0.42, "highest_filled_level_eV": -6.89, "orbital_gap_eV": 4.46, "zero_point_energy_kJ_per_mol": 23.2, "entropy_at_298_K_J_per_mol_K": 298, "strongest_harmonic_infrared_bands_[cm⁻¹,km/mol]": [[461, 1], [607, 7], [939, 278], [1193, 230]], "atoms_Å": "C 0.000 0.000 0.000; F -0.556 -1.169 -0.262; Cl -1.038 1.326 -0.280; Cl 0.931 0.007 1.431"}}, {"species": "Cl", "name": "chlorine atom", "formula": "Cl", "smiles": "[Cl]", "spin": "doublet", "⟨S²⟩_in_ωB97M-V": 0.752}], "run_times": ["search over shapes, conformers and spins, with the learned potential OrbMol-v2, 2 runs (4 to 5 atoms): 10 to 15 s each on 4 vCPUs (Intel Xeon).", "PBE0-D3(BJ) relaxations and vibrations, in the DFT code, 3 runs (1 to 5 atoms): 5 to 131 s each on 4 vCPUs (AMD EPYC, Intel Xeon).", "single points in four functionals, with PBE0's charges and bond orders, in the DFT code, 3 runs (1 to 5 atoms): 7 to 40 s each on 4 vCPUs (AMD EPYC, Intel Xeon).", "CCSD(T) in a triple-zeta basis, and MP2 in a quadruple-zeta one, in the DFT code (5 atoms): 25 s on 8 vCPUs (AMD EPYC).", "CCSD(T) in a triple-zeta basis, and MP2 in a quadruple-zeta one, in the DFT code, 2 runs (1 to 4 atoms): 4 to 36 s each on 4 vCPUs (AMD EPYC).", "PBE0-D3(BJ) single points of the two unrelaxed fragments, in the DFT code (4 atoms): 6 s on 4 vCPUs (AMD EPYC)."]}